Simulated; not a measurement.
{"formula": "Ba4(HF2)(PF6)3F4", "space_group": "P-1", "property": "electric field gradients and quadrupole couplings", "method": {"name": "r²SCAN", "program": "dft", "known_error": "In our tests on 74 crystals, 83 quadrupole couplings of various elements lay typically 10% from the measured ones, and within 25% four times in five, though small ones can be far off."}, "notes": ["The gradients are for atoms at rest. Vzz is the tensor's principal value of largest size. A coupling is the size of eQVzz/h, for the isotope's tabulated quadrupole moment Q (Stone, IAEA, INDC(NDS)-0833, 2021). A site's number counts its element's sites in the structure's order.", "Our tests had no ²H.", "The remaining notes are on the crystal's structure and ground state.", "The gap of a halide in r²SCAN is typically 25 to 35% too narrow, by our tests."], "structure": {"cell": {"a": 4.713, "b": 9.039, "c": 11.57, "alpha": 67.67, "beta": 85.57, "gamma": 78.45}, "sites": [["Ba", "2i", 0.25, 0.1978, 0.2048], ["Ba", "2i", 0.4036, 0.4376, 0.7473], ["P", "1a", 0, 0, 0], ["P", "2i", 0.1606, 0.2193, 0.561], ["H", "1e", 0.5, 0.5, 0], ["F", "2i", 0.0176, 0.7202, 0.3336], ["F", "2i", 0.0414, 0.0515, 0.6186], ["F", "2i", 0.1116, 0.6973, 0.5313], ["F", "2i", 0.1211, 0.1685, 0.9561], ["F", "2i", 0.1368, 0.4776, 0.2216], ["F", "2i", 0.1985, 0.949, 0.8962], ["F", "2i", 0.261, 0.9124, 0.1007], ["F", "2i", 0.2887, 0.7145, 0.7677], ["F", "2i", 0.2865, 0.388, 0.5072], ["F", "2i", 0.343, 0.1616, 0.4578], ["F", "2i", 0.4093, 0.3999, 0.9863], ["F", "2i", 0.4352, 0.1379, 0.6569]], "relaxed_in": "r²SCAN", "starting_structure": "a calculated one from the Materials Project"}, "values": {"sites": {"Ba1": {"Vzz_1e21_V_per_m2": -11.7, "asymmetry": 0.79, "Vzz_axis": "at 24° to its shortest bond (to F)", "isotope": "137Ba", "quadrupole_coupling_size_MHz": 66.9, "highest_NQR_line_MHz": 36.7}, "Ba2": {"Vzz_1e21_V_per_m2": 11.7, "asymmetry": 0.79, "Vzz_axis": "at 82° to its shortest bond (to F)", "isotope": "137Ba", "quadrupole_coupling_size_MHz": 67.0, "highest_NQR_line_MHz": 36.8}, "P1": {"Vzz_1e21_V_per_m2": 0.22, "asymmetry": 0.66}, "P2": {"Vzz_1e21_V_per_m2": 0.112, "asymmetry": 0.54}, "H": {"Vzz_1e21_V_per_m2": 0.81, "asymmetry": 0.15, "isotope": "2H", "quadrupole_coupling_size_MHz": 0.056, "highest_NQR_line_MHz": 0.044}, "F1": {"Vzz_1e21_V_per_m2": 18.9, "asymmetry": 0.1}, "F2": {"Vzz_1e21_V_per_m2": 19.8, "asymmetry": 0.02}, "F3": {"Vzz_1e21_V_per_m2": 19.7, "asymmetry": 0.01}, "F4": {"Vzz_1e21_V_per_m2": 19.1, "asymmetry": 0.1}, "F5": {"Vzz_1e21_V_per_m2": -0.93, "asymmetry": 0.32}, "F6": {"Vzz_1e21_V_per_m2": 19.3, "asymmetry": 0.08}, "F7": {"Vzz_1e21_V_per_m2": 19.2, "asymmetry": 0.11}, "F8": {"Vzz_1e21_V_per_m2": -1.34, "asymmetry": 0.24}, "F9": {"Vzz_1e21_V_per_m2": 19.0, "asymmetry": 0.13}, "F10": {"Vzz_1e21_V_per_m2": 19.5, "asymmetry": 0.04}, "F11": {"Vzz_1e21_V_per_m2": 10.3, "asymmetry": 0.27}, "F12": {"Vzz_1e21_V_per_m2": 19.0, "asymmetry": 0.13}}}, "ground_state": {"method": "r²SCAN", "program": "dft", "energy_above_hull_meV_per_atom": 8, "magnetic_order": "none"}, "run_times": {"this_property": ["r²SCAN single point with electric field gradients (32 atoms, 96 k-points): 17 s on 16 vCPUs (AMD EPYC)."]}}